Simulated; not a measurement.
{"formula": "Y3RhIr2ZnSn2", "space_group": "Amm2", "property": "orbital make-up of the electronic states", "method": {"name": "r²SCAN, with Löwdin's projections of the states", "program": "our DFT code", "known_error": "In our tests on 61 crystals, our DFT code and VASP agreed within 0.05 eV on a centre and 1 point on a share nine times in ten, but another choice of orbitals often changes a share by 10 to 60% of itself, and typically moves a centre by 0.1 eV, or by 0.3 for an early metal's d and 0.7 for a metal's p."}, "notes": ["Our DFT code projects the states on free atoms' orbitals, made orthogonal by Löwdin's method, and our own script averages over energy, so counts and shares are approximate.", "A shell's centre is the mean energy of the middle 80% of its filled states, over all its element's atoms, and its marks are the means around their 10% and 90% points. Its count includes its share of the bonds, so a formally empty shell has one too.", "In our tests against measurement (in arXiv:1505.05245 and arXiv:2007.11150), r²SCAN put the d states of Zn and Cd 1.6 to 3.2 eV too high.", "Energies are from the Fermi level, and states are counted down to −12 eV, or −17 for Y 4d, Zn 3d, Sn 5s and Sn 5p. A shell may have gaps between its marks, so its centre is a mean and needn't be a level. Weight in a distant band can pull a mark far out, and the centre too.", "Densities of states are of both spins, and are converged to about 5%, except beside narrow peaks and in dips. Those at the Fermi level are averaged over about 0.1 eV, so beside a steep edge they take in its tail.", "The rest of the states lies in shells that aren't named, such as most elements' outer s, or in no orbital, as between the atoms. Most metals' empty p shells aren't projected on, so their neighbours' counts and shares take in part of that weight.", "The d shell of Y is wide enough to take in part of the neighbours' states, so its weight in the filled states and at the Fermi level can be too high.", "These states are calculated without spin–orbit coupling, which would split Ir 5d and Sn 5p."], "values": {"filled_shells": {"Y 4d": {"electrons_per_atom": 2.1, "centre_eV": -2.63, "lower_mark_eV": -5.8, "upper_mark_eV": -0.4}, "Rh 4d": {"electrons_per_atom": 8.5, "centre_eV": -2.45, "lower_mark_eV": -4.2, "upper_mark_eV": -1.2}, "Ir 5d": {"electrons_per_atom": 8.2, "centre_eV": -2.43, "lower_mark_eV": -3.7, "upper_mark_eV": -1.2}, "Zn 3d": {"electrons_per_atom": 10.0, "centre_eV": -7.07, "lower_mark_eV": -7.1, "upper_mark_eV": -7.0}, "Sn 5s": {"electrons_per_atom": 1.3, "centre_eV": -8.01, "lower_mark_eV": -9.4, "upper_mark_eV": -3.2}, "Sn 5p": {"electrons_per_atom": 2.8, "centre_eV": -3.2, "lower_mark_eV": -5.5, "upper_mark_eV": -0.5}}, "states_at_the_fermi_level_per_eV_per_atom": 0.57, "mean_states_per_eV_per_atom_in_ranges_from_the_fermi_level": {"−1.5 to 0 eV": 0.56, "−0.3 to 0 eV": 0.57, "0 to 0.3 eV": 0.67, "0 to 1.5 eV": 0.45}, "shares_at_the_fermi_level_percent": {"Y 4d": 39, "Sn 5p": 20, "Ir 5d": 15, "Rh 4d": 8, "Sn 5s": 1, "the rest": 17}, "states_at_the_fermi_level_per_eV_per_atom_of_its_element": {"Y 4d": 0.67, "Rh 4d": 0.41, "Ir 5d": 0.37, "Zn 3d": 0.009, "Sn 5s": 0.03, "Sn 5p": 0.52}}, "structure": {"cell": {"a": 3.858, "b": 12.779, "c": 7.437}, "sites": [["Y", "2a", 0, 0, 0], ["Y", "4d", 0, 0.2, 0.3738], ["Rh", "2a", 0, 0, 0.5753], ["Ir", "4e", 0.5, 0.1673, 0.0767], ["Zn", "2b", 0.5, 0, 0.319], ["Sn", "4e", 0.5, 0.1264, 0.7073]], "relaxed_in": "r²SCAN", "starting_structure": "a calculated one from the Open Quantum Materials Database"}, "ground_state": {"method": "r²SCAN", "program": "our DFT code", "energy_above_hull_meV_per_atom": 34, "magnetic_order": "none"}, "notes_on_the_results": {"notes": ["Within 1.5 eV of the Fermi level the density of states, per eV and atom and averaged over about 0.1 eV, is highest (1.00) at the lower end of that range. Within 1.5 eV of the Fermi level it is lowest (0.24) at +1.30 eV."]}, "run_times": {"this_property": ["Our DFT code, r²SCAN single point with density of states (9 atoms, 324 k-points, 1,700-point k-mesh for the density of states): 46 s on 16 vCPUs (AMD EPYC)."]}}